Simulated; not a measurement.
{"formula": "PbNpOsO6", "space_group": "P-31c", "property": "Bader charges", "method": {"name": "r²SCAN+U (U = 1 eV on Np), with Bader's analysis of the density", "program": "our DFT code", "known_error": "In our tests on over 100 crystals, our DFT code's and VASP's mean charges of an element differed by 0.01 e in the median, and by about 0.3 e at most, in perchlorates, where our DFT code's match a calculation with all the electrons."}, "notes": ["A Bader charge is not an oxidation state: in a salt it's usually smaller, and in an alloy it also counts how the atoms share the space.", "Our own script averages the atoms' charges, and gives any maximum of the density on a bond between two like atoms of a non-metal or metalloid to those atoms.", "The values leave out spin–orbit coupling.", "The remaining notes are on the crystal's structure and ground state.", "The ground state's moments on neptunium are the spins alone, without the orbital moments that spin–orbit coupling brings. The real moments on neptunium, and their order, may be quite different, or they may vanish.", "With spin–orbit coupling a gap in r²SCAN+U is usually too narrow, so it needn't be nearer the real one than the gap without.", "The magnetic orders were compared without spin–orbit coupling, which is strong on Os, and can change which is lowest.", "r²SCAN+U can choose the wrong magnetic order, or give one to a crystal that really has none."], "caution": "The crystal's structure or ground state is in some doubt; see the notes after the results.", "values": {"mean_charges_e": {"Pb": 1.53, "Np": 2.67, "Os": 2.32, "O": -1.09}, "mean_basin_volumes_Å3": {"Pb": 22.2, "Np": 15.8, "Os": 11.0, "O": 14.8}}, "structure": {"cell": {"a": 5.503, "c": 10.52}, "sites": [["Pb", "2b", 0, 0, 0], ["Np", "2c", "1/3", "2/3", 0.25], ["Os", "2d", "2/3", "1/3", 0.25], ["O", "12i", 0.0263, 0.3801, 0.6468]], "relaxed_in": "r²SCAN+U (U = 1 eV on Np)", "starting_structure": "a calculated one from the Alexandria database"}, "ground_state": {"method": "r²SCAN+U", "program": "our DFT code", "energy_above_hull_meV_per_atom": 104, "magnetic_order": "antiferromagnetic"}, "notes_on_the_results": {"notes": ["The remaining notes are on the crystal's structure and ground state.", "An order of the f orbitals strains the crystal by up to 0.7% and shifts atoms by up to 0.04 Å, which is averaged out in the structure that is given.", "The ground state's band edges weren't searched for again with spin–orbit coupling, so its gap with that may be too wide.", "The crystal has moments on Os, which has no U, and in our tests on such compounds the gap in r²SCAN+U was typically a third of HSE06's."]}, "run_times": {"this_property": ["Our DFT code, r²SCAN+U single point with Bader charges (36 atoms, 96 k-points, spin-polarised): 2.4 min on 16 vCPUs (Intel Xeon)."]}}